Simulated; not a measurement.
{"series": "The resistivity of foreign atoms between the sites of TiSi2 (C49)", "what_changes": "the foreign element", "about": "These values are gathered from the members' own records, and the series may have further members that aren't given here. A pair of members is compared in the methods that have both. The methods disagree on it if two put it in opposite orders, each by more than any stated margin, and it's otherwise too close to tell if one is within that margin. Signs are counted likewise. A percentage is null where the mean size is within the margin. Agreement between methods doesn't show that they're right.", "quantities": [{"quantity": "the added resistivity in the dilute limit, in µΩ·cm per at.%, as a mean over directions", "methods_and_checks": ["The cold residual resistivity of a lone relaxed defect, by plane-wave PAW DFT, with no spin–orbit coupling. This method passed its lab check on elemental metals. The main method differed from the measured residual resistivities of 67 solutes and vacancies, in 12 elemental metals, by 30% on average, where our limit for passing is 35%. The 6 vacancies were off by a factor of 1.6 on average (5 too high), and the 12 solutes in cobalt by a factor of 1.6 on average (11 too low). The worst was a magnetic solute, too low by a factor of 4.9 in r²SCAN, but within a quarter in three other functionals. The main method differed from 6 less certain values, among them Ru's only two, by a factor of 2.3 on average. We found no measurement for Rh, Ir or a compound."], "members": [{"member": "H", "r²SCAN": 3.95, "PBEsol": 3.7, "RPBE": 3.9, "LAK": 4.09}, {"member": "B", "r²SCAN": 12.1, "PBEsol": 11.5, "RPBE": 11.7, "LAK": 12.7}, {"member": "C", "r²SCAN": 22.5, "PBEsol": 22.1, "RPBE": 22.7, "LAK": 23.4}, {"member": "N", "r²SCAN": 41.6, "PBEsol": 39.6, "RPBE": 41.8, "LAK": 42.5}, {"member": "O", "r²SCAN": 32.0, "PBEsol": 30.8, "RPBE": 33.4, "LAK": 33.2}, {"member": "F", "r²SCAN": 45.4, "PBEsol": 43.0, "RPBE": 46.3, "LAK": 46.3}, {"member": "P as an extra atom that has pushed Si off its site", "note": "The small cell's value is 24% higher, so the large one's may not have converged. A host atom has moved 3.12 Å from its site, so the method is less reliable for it. In r²SCAN the pair of the guest and the pushed atom is hardly bound, if at all, as its energy is +0.01 eV against two separate defects, P on the Si site 4c (number 1) and an extra Si atom. In r²SCAN, PBEsol, RPBE and LAK the program warns that the defect's disturbance fills the supercell.", "r²SCAN": 43.8, "PBEsol": 40.0, "RPBE": 44.1, "LAK": 45.5}, {"member": "Cl begun between the sites, with a host atom displaced", "note": "A host atom has moved 1.03 Å from its site, so the name says only how the defect began, and the method is less reliable for it.", "r²SCAN": 72.4, "PBEsol": 69.0, "RPBE": 73.1, "LAK": 73.0}], "agreement": {"margin": 0.1, "all methods": {"on_each_member's_sign": {"agree": 8, "disagree": 0}, "on_each_pair's_order": {"agree": 28, "disagree": 0}}, "PBEsol against r²SCAN": {"on_each_member's_sign": {"agree": 8, "disagree": 0}, "on_each_pair's_order": {"agree": 28, "disagree": 0}, "mean_difference": -1.76, "mean_absolute_difference_as_percent_of_the_mean_size": 5.1, "mean_absolute_difference_in_changes_between_members_as_percent_of_their_mean_size": 6.4}, "RPBE against r²SCAN": {"on_each_member's_sign": {"agree": 8, "disagree": 0}, "on_each_pair's_order": {"agree": 28, "disagree": 0}, "mean_difference": 0.406, "mean_absolute_difference_as_percent_of_the_mean_size": 1.5, "mean_absolute_difference_in_changes_between_members_as_percent_of_their_mean_size": 2.6}, "LAK against r²SCAN": {"on_each_member's_sign": {"agree": 8, "disagree": 0}, "on_each_pair's_order": {"agree": 28, "disagree": 0}, "mean_difference": 0.867, "mean_absolute_difference_as_percent_of_the_mean_size": 2.5, "mean_absolute_difference_in_changes_between_members_as_percent_of_their_mean_size": 2.1}}}]}